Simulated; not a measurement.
{"formula": "BiCrOsO6", "space_group": "P-31c", "property": "magnetic ground state among collinear orders", "method": {"name": "r²SCAN+U (U = 1 eV on Cr)", "program": "dft", "known_error": "On oxides and halides with a U in our tests, it told rightly whether a magnet has a net moment or is an antiferromagnet in 158 of 184, missed measured ordered moments by 0.3 μB on average, and gave an order to 10 of 11 that really have none. Its competing phases and elements may have used any of our builds. Put on one zero, their energies agreed within 0.13 meV per atom in nine of ten, but about one magnetic run in fifty ended in another state."}, "notes": ["The moments are spins alone, and a site's is that within a sphere whose radius is about 0.4 of its atom's shortest bond. That holds only a third to three quarters of a 4d or 5d ion's spin.", "The values with spin–orbit coupling rest on a further run, with no atom moved and the spins started along c. All the others leave it out.", "The magnetic orders were compared without spin–orbit coupling, which is strong on Os, and can change which is lowest."], "caution": "Some of these results are doubtful; see the notes after them.", "structure": {"cell": {"a": 5.143, "c": 9.786}, "sites": [["Bi", "2b", 0, 0, 0], ["Cr", "2c", "1/3", "2/3", 0.25], ["Os", "2d", "2/3", "1/3", 0.25], ["O", "12i", 0.0056, 0.3719, 0.6418]], "relaxed_in": "r²SCAN+U (U = 1 eV on Cr)", "starting_structure": "a calculated one from the Alexandria database"}, "values": {"magnetic_order": "antiferromagnetic", "kind_of_order_is_decided_in_this_method": false, "net_moment_μB_per_formula_unit": 0.0, "site_moments_μB": {"Cr": [2.32, -2.32], "Os": [0.88, -0.88], "O": [0.09, -0.09, 0.02, -0.02]}, "with_spin_orbit": {"sizes_of_spin_moments_μB": {"Cr": 2.32, "Os": 0.81}}, "without_it_on_the_same_k_points": {"sizes_of_spin_moments_μB": {"Cr": 2.32, "Os": 0.88}}, "list_of_orders": [{"order": "parallel spins", "energy_meV_per_magnetic_atom": 0}, {"order": "the ground state's order (spins opposed in 2/3 of the Cr–Os pairs at 2.97 Å and none at 4.87 Å)", "energy_meV_per_magnetic_atom": 4.5}, {"order": "spins opposed in 1/3 of the Cr–Os pairs at 2.97 Å and all at 4.87 Å", "energy_meV_per_magnetic_atom": 8.5}, {"order": "spins opposed in 1/3 of the Cr–Os pairs at 2.97 Å and half at 4.87 Å", "energy_meV_per_magnetic_atom": 9.9}, {"order": "Cr opposed to Os (spins opposed in all of the Cr–Os pairs at 2.97 Å and all at 4.87 Å)", "energy_meV_per_magnetic_atom": 21}]}, "ground_state": {"method": "r²SCAN+U", "program": "dft", "energy_above_hull_meV_per_atom": 24}, "notes_on_the_results": {"notes": ["By their coarse meshes of k-points, the list's energies can be several meV off.", "The magnetic order is undecided, since the lowest states are too close to rank with confidence. One of them has a net moment of 5.0 μB per formula unit, and the values are for another. Spins are opposed in 2/3 of the Cr–Os pairs at 2.97 Å. The spins form alternating (110) layers, 2.6 Å apart.", "This is the lowest state found from 16 collinear starts. The list's distances and energies, per Cr or Os atom, are from rougher runs with fewer k-points, on the structure relaxed from parallel spins. With the two compared states relaxed and with the full k-points, this state lies 1.2 meV per Cr or Os atom below parallel spins. The list leaves out further states, from +10.7 up.", "In its magnetic order, a distortion strains the crystal by up to 0.6% and shifts atoms by up to 0.02 Å, which is averaged out in the structure that is given.", "The electrons with a U may settle in several states, and this is the lowest that a search found in this cell.", "The crystal comes out as a metal with its U, which suits insulators: a U favours moments, and an order of charges or orbitals that would open a gap can be missed."]}}